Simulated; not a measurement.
{"formula": "AgRhS2", "space_group": "R-3m", "property": "spin–orbit splittings at the band edges", "method": {"name": "r²SCAN with spin–orbit coupling", "program": "dft", "known_error": "In our tests on 11 semiconductors with no atom heavier than tellurium, r²SCAN's split-off energies were typically 5% under the measured ones (in Carrier and Wei, arXiv:cond-mat/0403409), while its gaps are usually too narrow, and its spin splittings have had only one test against measurement (Sakano et al., arXiv:1205.3005)."}, "notes": ["The bands, and so the gap, were made self-consistent with spin–orbit coupling, with no atom moved.", "The crystal has an inversion, which with time reversal keeps every level twofold, so no band's spins are split.", "Coordinates of k are in the reciprocal axes of the conventional cell.", "The remaining notes are on the crystal's structure and ground state.", "r²SCAN puts Cu's and Ag's filled d levels too high, so such a compound's gap is typically 0.6 to 1.1 eV too narrow, and can close."], "values": {"r²SCAN_gap_without_the_coupling_eV": 0.91, "r²SCAN_gap_with_the_coupling_eV": 0.9, "valence_top_at": "near k = (0, 0.15, 1.37)", "conduction_bottom_at": "near k = (0, 0.3, 0.92)", "valence_spin_splitting_meV": 0, "valence_spin_splitting_coefficient_α_eV_Å": 0, "conduction_spin_splitting_meV": 0, "conduction_spin_splitting_coefficient_α_eV_Å": 0}, "structure": {"cell": {"a": 3.534, "c": 21.439}, "sites": [["Ag", "3a", 0, 0, 0], ["Rh", "3b", 0, 0, 0.5], ["S", "6c", 0, 0, 0.1107]], "relaxed_in": "r²SCAN", "starting_structure": "a calculated one from the Open Quantum Materials Database"}, "ground_state": {"method": "r²SCAN", "program": "dft", "energy_above_hull_meV_per_atom": 0, "magnetic_order": "none"}, "notes_on_the_results": {"notes": ["Without the coupling, neither edge is a threefold level that lies clear of the other bands, so no split-off energy is given."]}, "run_times": {"this_property": ["r²SCAN+SOC single point with band energies (4 atoms, 196 k-points, with a search for the band edges over many further k-points): 6 s on 16 vCPUs (AMD EPYC)."]}}